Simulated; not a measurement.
{"formula": "Hg3SeS2", "space_group": "Cmc2_1", "property": "a calculation that gave no result", "of": {"calculation": "the electrons' response", "settings": {"functional": "hse06"}}, "method": {"name": "the electrons' response in HSE06, for the crystal as relaxed in r²SCAN+rVV10", "program": "dft"}, "notes": ["The remaining notes are on the crystal's structure and ground state.", "The ground state's two gaps alone don't show whether spin–orbit coupling has inverted the bands."], "caution": "The crystal's structure or ground state is in some doubt; see the notes after the results.", "structure": {"cell": {"a": 12.68, "b": 7.314, "c": 6.909}, "sites": [["Hg", "4a", 0, 0.1765, 0], ["Hg", "8b", 0.1714, 0.338, 0.4805], ["Se", "4a", 0, 0.1703, 0.613], ["S", "8b", 0.1686, 0.3351, 0.1106]], "relaxed_in": "r²SCAN+rVV10", "starting_structure": "a calculated one from the Alexandria database"}, "ground_state": {"method": "r²SCAN+rVV10", "program": "dft", "energy_above_hull_meV_per_atom": 40, "magnetic_order": "none"}, "notes_on_the_results": {"notes": ["The hybrid's run starts from a semilocal one with whole bands filled, and that did not reach self-consistency, as can happen where it has no gap.", "The remaining notes are on the crystal's structure and ground state.", "The ground state's bands, in r²SCAN+rVV10, touch or overlap only slightly, and that functional can close a real gap."]}, "run_times": {"this_calculation": ["HSE06 single point (12 atoms, 36 k-points): 43 s on 16 vCPUs (AMD EPYC).", "HSE06 DFPT permittivity and Born charges with their ground state, with its SCF unconverged, 2 runs (12 atoms, 36 k-points): 26 to 48 s each on 32 vCPUs (AMD EPYC).", "Together these used 51 vCPU-minutes."]}}